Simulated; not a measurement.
{"property": "XPS core-level shifts at a defect", "host": "silicon", "formula": "Si", "space_group": "Fd-3m", "defect": "Zn on a site of Si next to a vacancy of Si", "symbol": "Zn_Si–v_Si(0)", "charge": 0, "series": ["Core-level shifts of Zn in silicon"], "method": "Every value is calculated by DFT, and not measured, in the plane-wave PAW program VASP 6.6.1. The cell has 216 sites, on a lattice from r²SCAN in our DFT code, with one mean-value k-point, a cutoff of 320 eV, a finer grid for the density than usual and the PAW files Si_GW and Zn. The start is the lowest state of this charge in an earlier search of many sites, shapes and spins, in r²SCAN and HSE06. Its relaxation is in the meta-GGA r²SCAN, as a closed shell. That state's bonds, charges and core levels are used to choose at most three atoms, within 5.5 Å of the defect. On that structure, r²SCAN, the screened hybrid HSE06 and the GGA PBEsol give each one's binding energy as the difference of two total energies (ΔSCF), without and with a whole core hole. Its electron leaves the cell, the valence electrons relax, and the atoms and the other core electrons are held. The hole has no spin, and there is no spin–orbit coupling. Such an energy holds a constant of the PAW file, so only its shift is given, from a reference in the same supercell. Our own code aligns each cell with the perfect one by its far atoms' core levels, and takes out the potential of a charged defect's images, as Kumagai and Oba's point charges (Phys. Rev. B 89, 195205) in the crystal's calculated static permittivity. The warm-ups start from neutral atoms' density, which in a charged cell draws a harmless warning from VASP's mixer (BRMIX).", "definitions": "A positive shift is to a higher binding energy. It's that between two peaks of one sample, with one Fermi level, in the limit of few defects. A defect that moves the Fermi level also moves all the peaks together, which isn't counted. A charged defect's own potential is counted, with no screening by free carriers or by a nearby defect of the other sign. The initial-state part is from the Kohn–Sham core level in the ground state, and the screening part is the rest, which is negative where the electrons screen the hole better than at the reference. The final state is the one that an SCF with a closed shell reached, and there are no satellites, widths or intensities. Few atoms lie beside a dilute defect, so a shift doesn't show that its peak could be seen. A small v is a vacancy.", "lab_check": "This method missed its lab check, whose mark was a mean miss of 25%. On 36 shifts of a host's atom with one or two known bonds changed, r²SCAN's mean miss was 0.63 eV, or 56% of the measured shifts' mean size (59% in HSE06 and 52% in PBEsol). Of the 34 that were measured at 0.3 eV or more, it gave 33 the right sign and 1 almost no shift, but it gave the smaller shift of Si–H in silicon the wrong sign. All are lines of O, C, Si, Ge or As, so no metal's line was checked, and none was measured at a lone defect in a bulk crystal. They are of the same bond at a surface, at an interface or in a film, where its strain, screening and charge differ. Our shift was too large in 13 of the 14 where our defect was charged (mostly O–H), and too small in 15 of the 22 where it was neutral. On 6 shifts between two forms of a guest, mostly in heavily doped or implanted samples, r²SCAN's mean miss was 2.55 eV (89%), with every sign right. Most of that miss is from two shifts in SiO₂ between forms of opposite charge, which it made about 2.5 times too large.", "known_error": "In our tests in r²SCAN, a cell about twice as large moved 35 shifts at 16 charged defects by a mean 0.02 eV (1.5% of their mean size) and at most 0.08, and 12 shifts at 6 neutral ones by a mean 0.04 eV (6%) and at most 0.15, at a deep defect in silicon. A cutoff of 600 eV with harder PAW files for the light elements moved 20 shifts by a mean 0.01 eV (0.7%). Like atoms' core levels in the perfect cells differ by up to 0.04 eV, and mostly by under 0.01, so a shift of under 0.1 eV means little. Searching 61 defects again, with three times the random moves, found a lower state at 7 of their 183 stable charges (4%).", "notes": ["With one k-point, atoms that should be alike beside a deep defect in silicon can differ in their places and shifts, and the most shifted of them is the one given. ", "In our tests on a few gas molecules, the frozen core of this PAW file for Si made Si 2p shifts about 10% larger than all-electron ΔSCF's in PySCF with bonds to F or Cl, and about 20% with bonds to O."], "lines": [{"line": "Zn 2p", "atom": "Zn1", "which": "the defect's own Zn", "neighbours_in_r²SCAN": "6 Si at 2.75 Å", "against": "the line of Zn_Si(-2) in the same crystal", "note": "With the hole the far atoms feel only part of the charge that they do of a hole in the perfect crystal (54% in r²SCAN and 53% in PBEsol). So some charge may have fallen towards that hole, or another final state may lie close by, and this shift is less sure.", "shift_eV": {"r²SCAN": 1.43, "HSE06": 1.6, "PBEsol": 1.21}, "agreement_between_methods": "The three methods agree on the sign. They span 0.39 eV, or 28% of their mean size.", "parts_in_r²SCAN_eV": {"initial_state": 1.1, "screening": 0.33}, "alignment_and_images_included_in_r²SCAN_eV": 0.35, "reference_sites_in_r²SCAN": [{"neighbours": "4 Si at 2.34 Å"}]}, {"line": "Si 2p", "atom": "Si7", "which": "the Si whose bonds the defect changes most, or one of several such, which is on or near a site of its own, 2.2 Å from the nearest part of the defect", "neighbours_in_r²SCAN": "3 Si at 2.36 to 2.40 Å and 1 Zn at 2.75 Å", "against": "the line of Si in the perfect crystal", "no_value": {"r²SCAN": "With the core hole, the far atoms feel about half of the usual charge or less, by a rough test of ours. So unless a filled defect level is only polarised, the valence band may have given the defect much of an electron, leaving a hole spread over the cell, whose energy this cell can't give."}}], "structure_in_r²SCAN": {"shape": "One Zn lies between the sites, with 6 Si at 2.75 Å. A 4-fold site of Si is empty, 1.18 Å from the Zn. A 4-fold site of Si is empty, 1.18 Å from the Zn. The two empty sites are 2.36 Å apart.", "largest_force_eV_per_Å": 0.02, "nearest_and_most_shifted_atoms": {"columns": "atom, x, y and z (Å from the defect's middle), and initial-state shift (eV; Si 2p and Zn 2p) from its own site in the perfect crystal, or for one of the defect's own atoms from its reference", "rows": ["Zn1 0.000 0.000 -0.001 +1.10", "Si2 -0.679 1.886 -1.885 +0.17", "Si3 -1.885 -1.885 -0.680 +0.17", "Si4 -1.885 0.680 1.886 +0.17", "Si5 1.886 -0.679 -1.885 +0.17", "Si6 0.680 -1.885 1.886 +0.18", "Si7 1.886 1.886 0.680 +0.18", "Si8 -3.305 -3.305 0.643 +0.04", "Si9 -3.305 -0.643 3.306 +0.04", "Si10 -0.643 -3.305 3.306 +0.04", "Si11 3.306 0.643 -3.305 +0.04", "Si12 0.643 3.306 -3.305 +0.04", "Si13 3.306 3.306 -0.643 +0.04", "Si14 -2.039 0.678 -3.388 -0.10", "Si15 -3.388 2.040 0.678 -0.10", "Si16 3.389 0.678 2.040 -0.10", "Si17 0.679 -2.040 -3.388 -0.10", "Si18 -0.677 -3.388 -2.040 -0.10"]}, "references": {"Zn_Si(-2)": "One Zn lies on a 4-fold site of Si, with 4 Si at 2.34 Å."}, "primitive_cell_Å": ["0.0000 2.7221 -2.7221", "-2.7221 -2.7221 0.0000", "0.0000 2.7221 2.7221"], "supercell_matrix": [[-3, -6, -3], [-3, 0, 3], [-3, 0, -3]], "nearest_image_Å": 16.3}, "run_times": ["r²SCAN relaxation in VASP, with core levels and a triplet's single point, 2 runs (215 to 216 atoms): 899 to 1,458 s each on 16 vCPUs (AMD EPYC).", "r²SCAN relaxation of the perfect cell in VASP, with core levels (216 atoms): 389 s on 16 vCPUs (AMD EPYC).", "r²SCAN single point in VASP, and its Bader charges in critic2 (216 atoms): 1,097 s on 16 vCPUs (AMD EPYC).", "r²SCAN single points without a core hole and with each, in VASP, from a semilocal warm-up, 3 runs (215 to 216 atoms): 480 to 1,023 s each on 16 vCPUs (AMD EPYC).", "HSE06 single point without a core hole, in VASP, from a semilocal warm-up, 3 runs (215 to 216 atoms): 1,147 to 1,459 s each on 16 vCPUs (AMD EPYC).", "HSE06 single point with a core hole, in VASP, from a semilocal warm-up, 3 runs (215 to 216 atoms): 831 to 1,309 s each on 16 vCPUs (AMD EPYC, Intel Xeon).", "PBEsol single points without a core hole and with each, in VASP, from a semilocal warm-up, 3 runs (215 to 216 atoms): 338 to 772 s each on 16 vCPUs (AMD EPYC, Intel Xeon).", "PBEsol single point without a core hole, in VASP, from a semilocal warm-up (216 atoms): 176 s on 16 vCPUs (AMD EPYC)."]}